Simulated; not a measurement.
{"formula": "Hg3Se2Cl2", "space_group": "I2_13", "property": "point defect", "of": {"defect": "Cr on Hg's site"}, "method": {"name": "DD-RSH-CAM supercell at one k-point, with the atoms held where r²SCAN+rVV10 left them after a search in PBEsol, and corrected for its size", "program": "VASP 6.6.1, with our DFT code for the band gap and the permittivities, and pydefect 0.10.1 for the correction", "known_error": "Only four levels of V to Ni in semiconductors were checked, which were 0.5 eV from measured ones on average and up to 1.2."}, "notes": ["Charges from +4 to 0 were calculated, in a supercell of 56 atoms whose images lie 12.8 Å apart. There, at one mean-value k-point, away from Γ, VASP relaxed 30 defect structures with PBEsol, and then, with r²SCAN+rVV10, the best at each charge that the defect held. A relaxation stops, often at its first step in the second functional, once it is predicted to gain under 4 meV more in the first or 8 meV in the second, and that gain is counted. One that runs out of steps may have up to 50 meV left. The size correction (after Kumagai and Oba) uses a static permittivity of 14.2.", "Only the nearest neighbours are listed, so longer bonds may be left out.", "The remaining notes are on the crystal's structure and ground state.", "The gap in r²SCAN+rVV10 is typically 20 to 30% too narrow, by our tests."], "caution": "Some of these results are doubtful; see the notes after them.", "structure": {"cell": {"a": 9.058}, "sites": [["Hg", "12b", 0.3084, 0, 0.25], ["Se", "8a", 0.2768, 0.2768, 0.2768], ["Cl", "8a", 0.0189, 0.0189, 0.0189]], "relaxed_in": "r²SCAN+rVV10", "starting_structure": "a measured one from the Crystallography Open Database"}, "values": {"host_band_gap_eV": 3.54, "stable_charges": [2, 1, 0], "further_charges_may_be_stable": true, "transition_levels": [{"charges": "+2/+1", "above_valence_band_eV": 0.24, "below_conduction_band_eV": 3.3}, {"charges": "+1/0", "above_valence_band_eV": null, "below_conduction_band_eV": null}]}, "ground_state": {"method": "r²SCAN+rVV10", "program": "our DFT code", "energy_above_hull_meV_per_atom": 0, "magnetic_order": "none"}, "notes_on_the_results": {"notes": ["VASP then ran DD-RSH-CAM on six of the defect's structures and on the perfect cell, with the atoms held. Those are the states that were stable in r²SCAN or might become so, with any other spin that lay lowest in PBEsol but that neither of the two could hold, and the hybrid hasn't tested any other charge. The valence-band top is the perfect cell's highest level, moved by r²SCAN's step from its k-point to the true top, and the gap of 3.5 eV is DD-RSH-CAM's by our DFT code. These values leave out spin–orbit coupling, which narrows the ground state's gap by 0.02 eV. DD-RSH-CAM's share of exact exchange falls from 100% at short range to 18% at long range, which is the inverse of the crystal's electronic permittivity, and is half way between at 0.4 Å.", "As the Fermi level rises through the gap, the defect's charge goes from +2 to +1, then 0. (+2/+1) lies 0.24 eV above the valence-band top and 3.30 eV below the conduction-band bottom. (+1/0) isn't settled: at a charge of 0, a further electron may well be held like the one before it, but this method can't show by how much. It isn't known whether the defect can turn negative.", "Counting from the valence-band top, the study from r²SCAN+rVV10's energies, in HSE06's gap of 2.9 eV, has (+1/0) not settled.", "At a charge of +2, with two unpaired electrons and 74% of the atoms' spin on one Cr, it has 4 Cl at 2.31 to 2.42 Å and 2 Se at 2.61 Å, where Hg had 2 Se at 2.54 Å and 2 Cl at 2.90 Å, and lies 0.4 Å off the site, and 3 Cl atoms have moved 0.7 to 0.9 Å towards the defect's site. At a charge of +1, with three unpaired electrons and 91% of the atoms' spin on one Cr, it has 4 Cl at 2.38 to 2.41 Å and 2 Se at 2.61 Å, where Hg had 2 Se at 2.54 Å and 2 Cl at 2.90 Å, and lies 0.4 Å off the site, and 4 Cl atoms have moved 0.6 to 0.8 Å towards the defect's site.", "In DD-RSH-CAM some of the charge is in a band at a charge of +3 and 0, so those are left out.", "Where Cr has a partly filled d or f shell, its levels are less sure, since its structures and spins come from semilocal functionals, and a hybrid too can misplace such a shell. That near the valence-band top, and at so high a charge, (+2/+1) may not lie in the gap at all, given the error of the correction for the cell's size.", "These further numbers aren't settled. States at a charge of +3 and 0 aren't counted, since some of the charge is in a band. If they are counted, then by DD-RSH-CAM's own states, at +4, +3, +2, +1 and 0, (+3/+2) lies 0.12 eV above the valence-band top, and (+1/0) lies 0.20 eV inside the conduction band. The energy of so spread an electron depends on the cell. At its one k-point, the perfect crystal's lowest empty level lies 0.56 eV above the conduction-band bottom, and the electron gains up to 0.28 eV by exchange with itself. The energy of so spread a hole depends on the cell. At its one k-point, the perfect crystal's highest filled level lies 0.03 eV below the valence-band top, and the hole gains up to 0.28 eV by exchange with itself.", "In the study in r²SCAN, the last hole at a charge of +2 is bound hardly more deeply, if at all, than one that traps itself in the perfect crystal, which gains perhaps 0.24 eV with its self-interaction avoided. So it may belong or pass to the host, and that charge may not be stable."]}, "run_times": {"this_property": ["Our DFT code, r²SCAN DFPT permittivity and Born charges with their ground state (14 atoms, 4×4×4 k-mesh, further k-points of its own for the field's response): 21 s on 16 vCPUs (AMD EPYC).", "Our DFT code, RPA@r²SCAN dielectric matrix at one q-point with its ground state (14 atoms, 1 k-point, 1,550 empty bands, 150 eV screening cutoff): 18 s on 16 vCPUs (AMD EPYC).", "Our DFT code, DD-RSH-CAM single point (14 atoms, 3×3×3 k-mesh): 36 s on 16 vCPUs (Intel Xeon).", "Our DFT code, DD-RSH-CAM's screened stand-in single point with band energies (14 atoms, 3×3×3 k-mesh, bands at 1 k-point): 73 s on 16 vCPUs (Intel Xeon).", "Our DFT code, r²SCAN single point, 2 runs (14 atoms): 10 s (3×3×3 k-mesh) and 23 s (5×5×5 k-mesh) on 4 vCPUs (Intel Xeon).", "Our DFT code, r²SCAN single point with band energies, 2 runs (14 atoms, 3×3×3 k-mesh): 20 s (bands at 9 k-points) and 23 s (bands at 22 k-points) on 4 vCPUs (Intel Xeon).", "Our DFT code, HSE06 single point with band energies (14 atoms, 3×3×3 k-mesh, bands at 1 k-point): 30 s on 16 vCPUs (AMD EPYC).", "Our DFT code, r²SCAN single point with band energies (14 atoms, 4×4×4 k-mesh, bands at 4 k-points): 19 s on 4 vCPUs (Intel Xeon).", "Our DFT code, r²SCAN DFPT Γ-point phonons, permittivity and Born charges with their ground state (14 atoms, 4×4×4 k-mesh, further k-points of its own for the field's response): 45 s on 16 vCPUs (AMD EPYC).", "pydefect, finite-size charge corrections, 35 runs: 2 to 3 s each on 4 vCPUs, summing to 79 s.", "Its runs, timed or not, include those on the perfect crystal, and the semilocal search for the defect's structures."]}}